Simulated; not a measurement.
{"series": "Guests making the same hops into vacancies of amorphous TaC, in which only the guest changes", "guest": "Pt", "host": "amorphous TaC", "what": "One Pt atom on a site of Ta, hopping into a vacancy of that site's element beside it. A real glass needn't diffuse by vacancies, which can close up, above all when it's warm.", "method": "Plane-wave PAW DFT in our DFT code, in neutral cells at the host's own lattice, with a Gaussian smearing of 0.1 eV and no vibrational terms. r²SCAN relaxed the atoms to about 0.025 eV/Å, and ran climbing-image elastic bands to 0.06, at the one k-point (¼, ¼, ¼) and without the program's default test that a top has only one unstable direction. Its energies are single points with a search for lower electronic states, on a shifted 2×2×2 mesh, with a smooth cutoff centred on 570 eV, and are extrapolated to no smearing. PBEsol and RPBE have the same structures, scaled to the host's volume in that functional, with no relaxation or search of their own, so a very low barrier can come out negative. They start from r²SCAN's state, or for a foreign guest from V to Ni afresh, with a moment on it.", "search": "The learned potential PET-MAD-S 1.6 tried 24 random vacancies, each with up to three of its nearest like atoms. 20 stayed open at both ends of a hop with a barrier, and each took its easiest such hop. r²SCAN ran 12 of them for the host's own atom, and these are among those that it confirmed. So they aren't a fair sample of all its sites, and probably favour that atom over a guest. A guest starts from that atom's band. The potential also relaxed three bowed paths for it, and r²SCAN ran the lowest that went another way, if that was about as low. Other neighbours' hops, and the vacancy's way back round the guest, weren't tried.", "definitions": "The substitution energy is that of exchanging a host atom for the guest, with both elements as reservoirs. It and the binding count from any lower state to which the host relaxed once its atom was put back (host_settled_by_eV). A vacancy's formation energy is against its own element too. The binding is positive where the guest makes the vacancy cheaper to form. The barrier is the path's top over its start. The activation over the host's own atom is the guest's barrier, less that atom's on the same hop and less the binding. An element's reference is its crystal, relaxed in each functional: face-centred cubic Pt; body-centred cubic Ta. A rate is (kT/h) exp(−barrier/kT), with that prefactor assumed, for a guest that is already at the start. It ignores the hop back, and so is no rate of diffusion. Neighbours lie within 0.45 Å of the sum of the two covalent radii. Charges and volumes are Bader's, and are null where the program warned of unstable basins at or beside the guest, and for Be, whose charges proved erratic. Moments are Hirshfeld's, and in a host that is otherwise no magnet a small one on the cell alone may be an artefact. atoms_near lists those within 3.6 Å of the guest, by their x, y and z from it in Å. band is at the one k-point, and gives each image's distance of the guest from its start in Å, and its energy in eV. Of the other bands, an unfinished one was usually stopped as too high, so its top is no saddle, and one to no well ends under 0.05 eV below its top. band's_warnings are the program's own codes. estimated_change_at_a_relaxed_volume_eV comes from the pressures and the bulk modulus, and isn't included in any value.", "lab_check": "This sort of host hasn't been checked. In metallic glasses, changes between guests in the main method's mean activation over the host's own atom missed those in measured activation energies of diffusion by 105% of their size.", "known_errors": "Sites differ, and one guest's barriers in one host scatter by a median 60% of their mean. A missed path leaves a barrier too high. Twice as many bowed paths from another seed moved 48 barriers by a mean of 0.000 eV (0.0% of their mean size). Going from the one k-point to the mesh moved 1309 barriers of voids and vacancies by a mean of 0.05 eV (5% of their mean size), and a 3×3×3 mesh then moved 16 voids' barriers by a mean of 0.02 eV (1% of their mean size). VASP's r²SCAN, on the same structures, differed from 23 barriers by a mean of 0.005 eV (0.5% of their mean size). The test of a top's order left 13 voids' barriers unchanged, 12 of them in metallic glasses. Three more, in trial cells of nitrides, gave no comparison, as the repeat found a lower start. No larger cell was tried.", "the_host": {"cells": "3 periodic cells with no surface, chosen from four or five for a low energy and no strong Bragg peak, though so small a cell can be partly ordered or demixed. Learned potentials quenched them from the melt (NEP89, under 1 GPa, at about 800 K/ps; PET-MAD-S 1.6 at about 400 K/ps). The learned PET-MAD-S 1.6 annealed each briefly and kept whichever of 440 or more local disturbances, swaps of unlike atoms among them, lowered it, and r²SCAN relaxed it to about zero stress. Such a glass can still settle further, and a deposited film can be more porous, less pure or crystalline.", "atoms_in_a_cell": {"C": 56, "Ta": 56}, "in_r²SCAN_without_spin": {"density_g_cm3": 13.17, "one_cell's_rough_bulk_modulus_GPa": 240, "states_at_the_Fermi_level_per_eV_and_atom": 0.29, "mean_Bader_charges_e": {"C": -1.66, "Ta": 1.66}}}, "over_the_hops": {"on_Ta_sites": {"substitution_energy_eV": {"count": 4, "mean": {"r²SCAN": 2.07, "PBEsol": 2.16, "RPBE": 1.95}, "r²SCAN's_range": [1.31, 3.09], "r²SCAN's_standard_error": 0.39, "methods'_agreement_beyond_0.05_eV": {"on_each_member's_sign": {"agree": 4, "disagree": 0}, "on_each_pair's_order": {"agree": 5, "disagree": 0, "too_close_to_tell": 1}}}, "activation_over_the_host's_own_atom_eV": {"count": 2, "mean": {"r²SCAN": -1.11, "PBEsol": -1.13, "RPBE": -1.11}, "r²SCAN's_range": [-1.49, -0.73], "r²SCAN's_standard_error": 0.38, "methods'_agreement_beyond_0.05_eV": {"on_each_member's_sign": {"agree": 2, "disagree": 0}, "on_each_pair's_order": {"agree": 1, "disagree": 0}}}}}, "hops": [{"hop": 1, "cell": 1, "between_sites_of": "Ta", "no_barrier": "From both sites the guest relaxed to within 1 Å of one place, so it makes no hop between them.", "no_binding": "The guest's places with and without the vacancy are 1.2 Å apart, so the difference between two sites might count as binding.", "substitution_energy_eV": {"r²SCAN": 1.66, "PBEsol": 1.69, "RPBE": 1.58}, "barrier_of_the_host's_own_atom_eV": {"r²SCAN": 0.95, "PBEsol": 1.05, "RPBE": 0.99}, "in_r²SCAN": {"with_no_vacancy": {"distance_from_the_site_Å": 0.3, "neighbours": {"C": {"count": 3, "shortest_Å": 2.12, "mean_Å": 2.19}, "Ta": {"count": 9, "shortest_Å": 2.83, "mean_Å": 3.03}}, "charge_e": -0.55, "volume_Å³": 20.1, "moment_μB": 0.0}, "at_the_start": {"neighbours": {"C": {"count": 3, "shortest_Å": 2.04, "mean_Å": 2.21}, "Ta": {"count": 6, "shortest_Å": 2.72, "mean_Å": 3.04}}, "charge_e": -0.31, "volume_Å³": 20.7, "moment_μB": 0.0, "atoms_near": "C -1.09 0.72 1.56; C -1.37 -0.60 -1.44; C 1.74 -0.38 1.79; Ta 1.25 -2.28 0.81; Ta 0.15 -1.60 -2.31; Ta -0.03 -0.49 2.96; C 1.10 2.65 -1.06; Ta 1.50 1.12 -2.46; C -0.04 -3.08 -0.71; Ta -2.15 -2.29 -0.42; Ta 3.38 -0.34 0.49"}}}, {"hop": 2, "cell": 2, "between_sites_of": "Ta", "doubts": ["Some of these results are doubtful; see the notes after them."], "substitution_energy_eV": {"r²SCAN": 2.22, "PBEsol": 2.32, "RPBE": 2.13}, "activation_over_the_host's_own_atom_eV": {"r²SCAN": -0.73, "PBEsol": -0.75, "RPBE": -0.74}, "barrier_of_the_host's_own_atom_eV": {"r²SCAN": 1.48, "PBEsol": 1.48, "RPBE": 1.42}, "vacancy's_formation_energy_with_no_guest_eV": {"r²SCAN": 2.58, "PBEsol": 2.63, "RPBE": 2.32}, "in_r²SCAN": {"with_no_vacancy": {"distance_from_the_site_Å": 0.3, "neighbours": {"C": {"count": 3, "shortest_Å": 2.06, "mean_Å": 2.27}, "Ta": {"count": 9, "shortest_Å": 2.84, "mean_Å": 3.05}}, "charge_e": -0.29, "volume_Å³": 17.5, "moment_μB": 0.0}, "at_the_start": {"neighbours": {"C": {"count": 4, "shortest_Å": 2.18, "mean_Å": 2.3}, "Ta": {"count": 9, "shortest_Å": 2.88, "mean_Å": 3.07}}, "charge_e": -0.2, "volume_Å³": 17.7, "moment_μB": 0.0, "atoms_near": "C 0.78 0.66 -1.93; C -1.15 1.91 0.24; C 0.17 -0.52 2.22; C -1.07 -2.21 -0.32; C 2.03 1.35 1.20; Ta 2.32 -0.70 1.55; Ta -0.55 -1.66 -2.33; Ta -1.21 -2.04 1.75; Ta 0.32 2.38 1.74; Ta 2.06 2.02 -0.80; Ta 1.04 -2.88 -0.07; C 0.37 1.96 -2.38; Ta -2.70 1.44 -1.10; Ta 2.56 -0.63 -1.93; C -2.22 -0.24 -2.45; Ta -3.07 -1.32 -0.51; C -2.92 -0.94 1.60"}, "at_the_top": {"neighbours": {"C": {"count": 4, "shortest_Å": 2.03, "mean_Å": 2.08}, "Ta": {"count": 6, "shortest_Å": 2.76, "mean_Å": 2.96}}, "charge_e": 0.02, "volume_Å³": 17.3, "moment_μB": 0.0, "atoms_near": "C 0.06 0.25 2.01; C -1.34 -1.40 -0.77; C 0.44 1.83 0.92; C 1.74 -1.19 0.03; C 0.35 1.58 -2.13; Ta 0.42 -2.65 -0.66; Ta -2.81 0.04 -0.60; Ta 1.91 2.01 -0.77; Ta -0.99 2.60 -0.77; Ta -1.67 1.50 1.89; Ta 2.31 -1.60 1.99"}, "moving_most_across_the_top": "C, 2.0 Å from the guest", "at_the_end": {"neighbours": {"C": {"count": 5, "shortest_Å": 2.01, "mean_Å": 2.19}, "Ta": {"count": 6, "shortest_Å": 2.83, "mean_Å": 2.95}}, "charge_e": 0.07, "volume_Å³": 16.6, "moment_μB": 0.0}, "jump_Å": 2.87, "neighbours_left_behind": 9, "other_atoms_that_moved_over_1_Å": [], "band": [[0.0, 0.0], [0.4, 0.1], [0.8, 0.24], [1.3, 0.22], [1.8, -0.62], [2.0, -0.74], [2.5, -0.56], [2.8, -0.49], [2.8, -0.44], [2.9, 0.35], [2.9, -0.05]], "band's_warnings": ["neb_end_point"], "other_bands'_tops_eV": ["0.35"], "moved_with_spin": false, "rise_in_the_cell's_pressure_from_start_to_top_GPa": 1.33, "estimated_change_at_a_relaxed_volume_eV": {"barrier": 0.07}}, "notes_on_the_results": {"doubts": ["The motion across the top is chiefly that of other atoms, so the barrier of the hopping atom's own step may differ.", "Between its ends the band dips 0.7 eV below both, so the barrier isn't that of leaving the lowest state on the way."]}}, {"hop": 3, "cell": 2, "between_sites_of": "Ta", "doubts": ["Some of these results are doubtful; see the notes after them."], "substitution_energy_eV": {"r²SCAN": 3.09, "PBEsol": 2.95, "RPBE": 2.81}, "activation_over_the_host's_own_atom_eV": {"r²SCAN": -1.49, "PBEsol": -1.52, "RPBE": -1.48}, "barrier_of_the_host's_own_atom_eV": {"r²SCAN": 1.49, "PBEsol": 1.47, "RPBE": 1.4}, "vacancy's_formation_energy_with_no_guest_eV": {"PBEsol": 3.8, "RPBE": 3.34}, "in_r²SCAN": {"with_no_vacancy": {"distance_from_the_site_Å": 0.3, "neighbours": {"C": {"count": 4, "shortest_Å": 2.11, "mean_Å": 2.21}, "Ta": {"count": 9, "shortest_Å": 2.84, "mean_Å": 3.13}}, "charge_e": -0.08, "volume_Å³": 17.5, "moment_μB": 0.0}, "at_the_start": {"neighbours": {"C": {"count": 4, "shortest_Å": 2.12, "mean_Å": 2.2}, "Ta": {"count": 8, "shortest_Å": 2.86, "mean_Å": 3.17}}, "charge_e": 0.09, "volume_Å³": 18.3, "moment_μB": 0.0, "atoms_near": "C 1.52 -1.47 0.00; C -1.18 1.54 0.95; C -1.27 -1.40 1.18; C -0.34 1.23 -1.89; Ta -0.64 0.43 2.75; Ta -2.87 0.19 0.32; Ta -1.81 -0.34 -2.30; C 1.63 1.35 2.07; C -0.71 -2.13 -1.99; Ta 0.67 -2.49 1.82; C -2.28 -1.02 2.07; Ta 1.26 2.54 -1.59; Ta -1.81 2.68 -0.88; Ta 1.01 -3.08 -1.14; Ta -1.79 -2.94 -0.32; C 2.20 0.34 2.74; Ta 0.43 3.13 1.62"}, "at_the_top": {"neighbours": {"C": {"count": 4, "shortest_Å": 2.06, "mean_Å": 2.26}, "Ta": {"count": 7, "shortest_Å": 2.81, "mean_Å": 3.11}}, "charge_e": 0.01, "volume_Å³": 18.8, "moment_μB": 0.0, "atoms_near": "C 1.42 -1.50 0.05; C -1.26 1.51 1.00; C -0.48 1.22 -1.85; C -1.44 -1.49 1.38; Ta -0.54 0.41 2.72; Ta -1.93 -0.37 -2.15; Ta -2.91 0.08 0.48; C 1.58 1.35 2.10; C -0.87 -2.19 -1.92; Ta 1.14 2.51 -1.55; Ta 0.55 -2.54 1.86; Ta -1.92 2.61 -0.82; Ta 0.88 -3.12 -1.08; C -2.30 -0.97 2.34; C 2.11 0.32 2.80; Ta -1.91 -2.96 -0.18; Ta 0.31 3.12 1.67"}, "moving_most_across_the_top": "Ta, 2.8 Å from the guest", "at_the_end": {"neighbours": {"C": {"count": 5, "shortest_Å": 1.92, "mean_Å": 2.16}, "Ta": {"count": 6, "shortest_Å": 2.92, "mean_Å": 3.17}}, "charge_e": 0.14, "volume_Å³": 18.6, "moment_μB": 0.0}, "jump_Å": 2.48, "neighbours_left_behind": 9, "other_atoms_that_moved_over_1_Å": [], "band": [[0.0, 0.0], [0.1, 0.07], [0.4, -0.38], [1.1, -0.41], [1.6, -0.53], [1.6, -0.58], [1.9, -0.07], [2.5, -0.92], [3.0, -1.31], [3.0, -1.0], [2.5, -0.87]], "band's_warnings": ["neb_end_point"], "other_bands'_tops_eV": ["0.41"], "moved_with_spin": false, "rise_in_the_cell's_pressure_from_start_to_top_GPa": -0.06, "estimated_change_at_a_relaxed_volume_eV": {"barrier": 0.0}}, "notes_on_the_results": {"doubts": ["Between its ends the band dips 0.4 eV below both, so the barrier isn't that of leaving the lowest state on the way."]}}, {"hop": 4, "cell": 3, "between_sites_of": "Ta", "no_binding": "The guest's places with and without the vacancy are 1.2 Å apart, so the difference between two sites might count as binding.", "doubts": ["At the start, the guest lies over 1 Å from its place in the hop of the host's own atom."], "substitution_energy_eV": {"r²SCAN": 1.31, "PBEsol": 1.67, "RPBE": 1.27}, "barrier_of_the_host's_own_atom_eV": {"r²SCAN": 1.77, "PBEsol": 1.96, "RPBE": 1.72}, "vacancy's_formation_energy_with_no_guest_eV": {"r²SCAN": 3.44, "PBEsol": 4.07, "RPBE": 3.24}, "in_r²SCAN": {"with_no_vacancy": {"distance_from_the_site_Å": 0.7, "neighbours": {"C": {"count": 2, "shortest_Å": 2.11, "mean_Å": 2.14}, "Ta": {"count": 9, "shortest_Å": 2.68, "mean_Å": 3.12}}, "charge_e": -0.59, "volume_Å³": 20.8, "moment_μB": 0.0}, "at_the_start": {"neighbours": {"C": {"count": 2, "shortest_Å": 2.01, "mean_Å": 2.05}, "Ta": {"count": 6, "shortest_Å": 2.83, "mean_Å": 3.05}}, "charge_e": -0.37, "volume_Å³": 23.1, "moment_μB": 0.0}, "at_the_top": {"neighbours": {"C": {"count": 3, "shortest_Å": 1.97, "mean_Å": 2.27}, "Ta": {"count": 5, "shortest_Å": 2.62, "mean_Å": 2.98}}, "charge_e": -0.2, "volume_Å³": 20.5, "moment_μB": 0.0, "atoms_near": "C -0.19 1.86 0.61; C -1.03 -2.17 -0.02; C 1.76 -1.68 0.20; Ta -0.04 0.78 2.49; Ta 0.23 -2.13 1.71; Ta -2.66 -0.92 1.01; C -1.35 1.54 -2.28; C 2.04 0.44 -2.27; Ta 0.60 -2.83 -1.45; C -1.38 -1.00 2.79; C -0.45 -1.62 -2.82; Ta 2.77 -0.44 1.75; Ta 3.12 -1.08 -1.27; Ta 0.63 1.72 -3.06"}, "moving_most_across_the_top": "the guest", "at_the_end": {"neighbours": {"C": {"count": 3, "shortest_Å": 2.02, "mean_Å": 2.21}, "Ta": {"count": 6, "shortest_Å": 2.65, "mean_Å": 2.95}}, "charge_e": -0.32, "volume_Å³": 20.0, "moment_μB": 0.0}, "jump_Å": 2.35, "neighbours_left_behind": 5, "other_atoms_that_moved_over_1_Å": [], "band": [[0.0, 0.0], [0.5, 0.11], [0.8, 0.15], [1.2, 0.49], [1.8, 1.32], [2.1, 1.03], [2.3, 0.87], [2.4, 0.73]], "moved_with_spin": false, "rise_in_the_cell's_pressure_from_start_to_top_GPa": 0.46, "estimated_change_at_a_relaxed_volume_eV": {"barrier": -0.02}}}], "run_times": ["r²SCAN relaxations and elastic bands in our DFT code, for a hop into a vacancy, 4 runs (111 atoms): 25 to 54 s each on one H200.", "searches for lower electronic states, and single points in r²SCAN, PBEsol and RPBE, in our DFT code, 7 runs (111 to 112 atoms): 1,228 to 4,425 s each on 16 vCPUs (AMD EPYC).", "a search for paths on the learned potential PET-MAD-S 1.6, 4 runs (111 atoms): 85 to 941 s each on 4 vCPUs (AMD EPYC).", "r²SCAN relaxations and elastic bands in our DFT code, for a hop into a vacancy, 4 runs (111 atoms): 37 to 133 s each on one H100.", "searches for lower electronic states, and single points in r²SCAN, PBEsol and RPBE, in our DFT code, 8 runs (111 to 112 atoms): 41 to 140 s each on one H100.", "r²SCAN relaxations in our DFT code, of a guest on the host's site, 4 runs (112 atoms): 226 to 713 s each on 8 vCPUs (AMD EPYC, Intel Xeon).", "r²SCAN relaxation of an element's crystal in our DFT code, 2 runs (1 atoms): 10 to 21 s each on 8 vCPUs (AMD EPYC).", "PBEsol relaxation of an element's crystal in our DFT code, 2 runs (1 atoms): 7 to 16 s each on 8 vCPUs (AMD EPYC).", "RPBE relaxation of an element's crystal in our DFT code, 2 runs (1 atoms): 7 to 20 s each on 8 vCPUs (AMD EPYC)."]}